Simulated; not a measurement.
{"formula": "BaAl2Ge2O8", "space_group": "C2/c", "property": "point defect", "of": {"defect": "Ge on Al's site", "site": ["Al", "8f", 0.0769, 0.1308, 0.5255]}, "method": {"name": "HSE06 supercell at one k-point, with the atoms held where r²SCAN left them after a search in PBEsol, and corrected for its size", "program": "VASP 6.6.1, with our DFT code for the band gap and the permittivities, and pydefect 0.10.1 for the correction", "known_error": "This sort of defect wasn't checked systematically, but donors' levels deeper than 0.1 eV were 0.3 eV from measured ones on average, and anion vacancies' 0.5 eV."}, "notes": ["Charges from +1 to −1 were calculated, in a supercell of 104 atoms whose images lie 12.1 Å apart. There, at one mean-value k-point, away from Γ, VASP relaxed eleven defect structures with PBEsol, and then, with r²SCAN, the best at each charge that the defect held. A relaxation stops, often at its first step in the second functional, once it is predicted to gain under 4 meV more in the first or 8 meV in the second, and that gain is counted. One that runs out of steps may have up to 50 meV left. The size correction (after Kumagai and Oba) uses a static permittivity of 6.1 to 9.1 by axis. Of two sites it is on the one that is lowest at a charge of +1, by 0.05 eV in PBEsol. Its other charges were started only there, and on another site its levels may differ.", "Only the nearest neighbours are listed, so longer bonds may be left out.", "The remaining notes are on the crystal's structure and ground state.", "A real form can lie above another if it is made at high pressure or temperature. DFT can also misrank two forms, as r²SCAN puts rutile above anatase, and hcp Co above bcc.", "The gap in r²SCAN is typically 20 to 30% too narrow, by our tests."], "caution": "Some of these results are doubtful; see the notes after them.", "structure": {"cell": {"a": 13.64, "b": 13.405, "c": 8.829, "beta": 100.95}, "sites": [["Ba", "8f", 0.1843, 0.2497, 0.2112], ["Al", "8f", 0.0769, 0.1308, 0.5255], ["Al", "8f", 0.1367, 0.4305, 0.8914], ["Ge", "8f", 0.0769, 0.3677, 0.5228], ["Ge", "8f", 0.1389, 0.0693, 0.8946], ["O", "8f", 0.0518, 0.3742, 0.9916], ["O", "8f", 0.0524, 0.1238, 0.9919], ["O", "8f", 0.1053, 0.2489, 0.4606], ["O", "8f", 0.1226, 0.4408, 0.3889], ["O", "8f", 0.1267, 0.059, 0.3921], ["O", "8f", 0.142, 0.1192, 0.7142], ["O", "8f", 0.1425, 0.3809, 0.7107], ["O", "8f", 0.249, 0.3826, 0.9987]], "relaxed_in": "r²SCAN", "starting_structure": "a measured one from the Crystallography Open Database"}, "values": {"host_band_gap_eV": 5.93, "stable_charges": [1, -1], "transition_levels": [{"charges": "+1/-1", "above_valence_band_eV": 4.72, "below_conduction_band_eV": 1.21}]}, "ground_state": {"method": "r²SCAN", "program": "our DFT code", "energy_above_hull_meV_per_atom": 8, "magnetic_order": "none"}, "notes_on_the_results": {"notes": ["VASP then ran HSE06 on three of the defect's structures and on the perfect cell, with the atoms held. Those are the states that were stable in r²SCAN or might become so, and the hybrid hasn't tested any other charge. The valence-band top is the perfect cell's highest level, moved by r²SCAN's step from its k-point to the true top, and the gap of 5.9 eV is HSE06's by our DFT code.", "As the Fermi level rises through the gap, the defect's charge goes from +1 to −1. (+1/−1) lies 4.72 eV above the valence-band top and 1.21 eV below the conduction-band bottom. It takes more than one electron at once (negative U), and there the charge 0 lies 0.21 eV higher.", "Counting from the valence-band top, the study from r²SCAN's energies, in the same gap, has (+1/−1) at 4.59 eV.", "At a charge of +1, it has 4 O at 1.77 Å, where Al had 4 O at 1.75 Å. At a charge of −1, it has 3 O at 1.91 Å, where Al had 4 O at 1.75 Å (of which 1 O is now 2.65 Å away), and lies 0.4 Å off the site, and 2 O atoms have moved 0.8 to 1.0 Å off their sites.", "HSE06 often makes so wide a gap too narrow, by a few tenths of an eV or, in the widest, by over 2 eV, so levels may lie further from one edge or both than is given, and one just inside the true gap may be missed.", "The remaining notes are on the crystal's structure and ground state.", "The crystal lies 8 meV per atom above another structure of this formula, one built by analogy with a form of BaAl₂Si₂O₈, in space group P2_1/c."]}, "run_times": {"this_property": ["Our DFT code, r²SCAN single point (52 atoms, 12 k-points): 11 s on 16 vCPUs (AMD EPYC).", "Our DFT code, HSE06 single point (52 atoms, 8 k-points): 2.9 min on 32 vCPUs (AMD EPYC).", "Our DFT code, r²SCAN single point with band energies (52 atoms, 30 k-points, bands at 4 k-points): 19 s on 16 vCPUs (AMD EPYC).", "Our DFT code, r²SCAN DFPT Γ-point phonons, permittivity and Born charges with their ground state (52 atoms, 12 k-points, further k-points of its own for the field's response): 3.9 min on 16 vCPUs (AMD EPYC).", "pydefect, finite-size charge corrections, 12 runs: 2 to 3 s each on 4 vCPUs, summing to 26 s.", "Its runs, timed or not, include those on the perfect crystal, and the semilocal search for the defect's structures."]}}